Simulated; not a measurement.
{"formula": "C12H10Cl2N2S2", "space_group": "Cc", "property": "band gap", "method": {"name": "HSE06, without phonons or spin–orbit coupling, but for the values that name the coupling", "program": "dft", "known_error": ""}, "notes": ["HSE06's band edges were sought on its k-mesh, at points where the ground state's bands lie at or near their edges, and where its own levels pointed to a narrower gap. So a place that symmetry doesn't fix is usually taken from those bands, and is only rough.", "Coordinates of k are in the reciprocal axes of the conventional cell."], "values": {"band_gap_eV": 3.38, "gap_type": "indirect, but nearly direct", "valence_top_at": "zone-boundary point k = (0, 1, 0)", "conduction_bottom_at": "near k = (0.33, 1, −0.46)", "least_direct_gap_eV": 3.41, "least_direct_gap_at": "zone-boundary point k = (0, 1, 0)", "band_gap_with_spin_orbit_eV": 3.38}, "structure": {"cell": {"a": 6.635, "b": 14.698, "c": 13.085, "beta": 96.59}, "sites": [["C", "4a", 0, -0.0073, 0], ["C", "4a", 0.028, 0.3615, 0.299], ["C", "4a", 0.0746, 0.4538, 0.2871], ["C", "4a", 0.1029, 0.1503, 0.0112], ["C", "4a", 0.1636, 0.2951, 0.276], ["C", "4a", 0.2018, 0.0325, 0.534], ["C", "4a", 0.2569, 0.4768, 0.2483], ["C", "4a", 0.306, 0.1267, 0.0424], ["C", "4a", 0.3504, 0.317, 0.242], ["C", "4a", 0.3492, 0.0335, 0.0537], ["C", "4a", 0.3914, 0.4095, 0.2282], ["C", "4a", 0.4534, 0.4141, 0.49], ["H", "4a", 0.2408, 0.1039, 0.543], ["H", "4a", 0.2115, 0.4473, 0.9499], ["H", "4a", 0.2934, 0.4521, 0.737], ["H", "4a", 0.3139, -0.0017, 0.8374], ["H", "4a", 0.2992, 0.3927, 0.4661], ["H", "4a", 0.3834, 0.3627, 0.9903], ["H", "4a", 0.3856, 0.158, 0.8257], ["H", "4a", 0.4573, 0.0834, 0.2879], ["H", "4a", 0.5043, 0.0132, 0.0786], ["H", "4a", 0.5339, 0.4278, 0.2005], ["N", "4a", 0.3539, 0.4295, 0.9779], ["N", "4a", 0.4513, 0.0202, 0.3187], ["S", "4a", 0.0352, 0.2644, 0.7215], ["S", "4a", 0.5015, 0.207, 0.0635], ["Cl", "4a", 0.0307, 0.2637, 0.998], ["Cl", "4a", 0.0937, 0.1828, 0.2921]], "relaxed_in": "r²SCAN+rVV10", "starting_structure": "a measured one from the Crystallography Open Database"}, "ground_state": {"method": "r²SCAN+rVV10", "program": "dft", "energy_above_hull_meV_per_atom": 269, "band_gap_eV": 2.67, "magnetic_order": "none"}, "notes_on_the_results": {"notes": ["Spin–orbit coupling doesn't change the gap in r²SCAN on this structure, and so is taken not to change HSE06's.", "The remaining notes are on the crystal's structure and ground state.", "Its volume ends 5% smaller than in the measured structure from which it began. The calculation leaves out thermal and zero-point expansion."]}, "run_times": {"this_property": ["HSE06 single point with band energies (56 atoms, 24 k-points, bands at 4 k-points): 90 s on 32 vCPUs (Intel Xeon).", "r²SCAN single point, 2 runs (56 atoms): 6 s (16 k-points) and 39 s (75 k-points) on 16 vCPUs.", "r²SCAN single point with band energies, 2 runs (56 atoms, 16 k-points): 41 s (bands at 40 k-points) and 43 s (bands at 61 k-points) on 16 vCPUs (Intel Xeon).", "r²SCAN+SOC single point with band energies (56 atoms, 16 k-points, with a search for the band edges over many further k-points): 2.3 min on 16 vCPUs (Intel Xeon).", "Together these used 2.0 vCPU-hours.", "Of these, the runs added for a study of the band edges with spin–orbit coupling (methods run: r²SCAN, r²SCAN+SOC) used 72 vCPU-minutes.", "A calculation may also rest on runs that weren't added for it."]}}